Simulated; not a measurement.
{"formula": "IrPtGa2", "space_group": "P4/mmm", "property": "Bader charges", "method": {"name": "r²SCAN, with Bader's analysis of the density", "program": "our DFT code", "known_error": "In our tests on over 100 crystals, our DFT code's and VASP's mean charges of an element differed by 0.01 e in the median, and by about 0.3 e at most, in perchlorates, where our DFT code's match a calculation with all the electrons."}, "notes": ["A Bader charge is not an oxidation state: in a salt it's usually smaller, and in an alloy it also counts how the atoms share the space.", "Our own script averages the atoms' charges, and gives any maximum of the density on a bond between two like atoms of a non-metal or metalloid to those atoms.", "Electrons between the atoms, as in an electride, count as an atom's unless the density has a maximum there.", "The values leave out spin–orbit coupling."], "values": {"mean_charges_e": {"Ir": -0.9, "Pt": -0.76, "Ga": 0.83}, "mean_basin_volumes_Å3": {"Ir": 17.9, "Pt": 18.6, "Ga": 10.5}}, "structure": {"cell": {"a": 2.878, "c": 6.941}, "sites": [["Ir", "1a", 0, 0, 0], ["Pt", "1b", 0, 0, 0.5], ["Ga", "2h", 0.5, 0.5, 0.2388]], "relaxed_in": "r²SCAN", "starting_structure": "a calculated one from the Alexandria database"}, "ground_state": {"method": "r²SCAN", "program": "our DFT code", "energy_above_hull_meV_per_atom": 89, "magnetic_order": "none"}, "run_times": {"this_property": ["Our DFT code, r²SCAN single point with Bader charges (4 atoms, 3,584 k-points): 27 s on 4 vCPUs (Intel Xeon)."]}}